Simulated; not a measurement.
{"formula": "Mg14MnFeO16", "space_group": "P4/mmm", "property": "refractive index and optical absorption", "method": {"name": "r²SCAN+U by independent particles, moved to HSE06's gap, without excitons, local fields, phonons or spin–orbit coupling", "program": "dft", "known_error": "We have no test on magnets, and in our tests on 54 other crystals with direct gaps over 1.2 eV, it missed the refractive index measured below the gap by 3% on average."}, "notes": ["In a magnet one shift for all transitions is crude, and those within an ion's own shell, which colour many such crystals, are missing.", "The onsets share the error of HSE06's gap. In our tests on 44 magnetic insulators of 3d metals, HSE06 missed the measured gap, mostly an edge of absorption, by 0.7 eV on average, and was usually too wide.", "The remaining notes are on the crystal's structure and ground state.", "In our tests on oxides, the gap in r²SCAN with a U missed measured ones by 0.5 eV on average, and was about as often too wide as too narrow.", "r²SCAN+U can choose the wrong magnetic order, or give one to a crystal that really has none."], "caution": "The crystal's structure or ground state is in some doubt; see the notes after the results.", "values": {"refractive_index_at_long_wavelengths": 1.76, "electronic_permittivity": 3.09, "refractive_index_at_589_nm": 1.78, "refractive_index_at_589_nm_by_polarisation": {"across c": 1.77, "along c": 1.79}, "birefringence_at_long_wavelengths": 0.014, "birefringence_at_589_nm": 0.017, "abbe_number": 50, "onset_of_direct_absorption_at_1_per_μm_eV": 5.06, "onset_above_band_gap_eV": 1.35, "onset_of_direct_absorption_at_10_per_μm_eV": 5.79, "direct_absorption_at_589_nm_per_μm": 0, "efficiency_of_an_ideal_solar_cell_0.5_μm_thick_by_direct_absorption_percent": 0.0}, "structure": {"cell": {"a": 8.483, "c": 4.219}, "sites": [["Mg", "2e", 0, 0.5, 0.5], ["Mg", "4k", 0.2512, 0.2512, 0.5], ["Mg", "4l", 0.2519, 0, 0], ["Mg", "4n", 0.2475, 0.5, 0], ["Mn", "1b", 0, 0, 0.5], ["Fe", "1d", 0.5, 0.5, 0.5], ["O", "1a", 0, 0, 0], ["O", "1c", 0.5, 0.5, 0], ["O", "2f", 0, 0.5, 0], ["O", "4j", 0.2503, 0.2503, 0], ["O", "4m", 0.2568, 0, 0.5], ["O", "4o", 0.2448, 0.5, 0.5]], "relaxed_in": "r²SCAN+U (U = 1.7 eV on Mn and 2.5 eV on Fe)", "starting_structure": "a calculated one from the Materials Project"}, "ground_state": {"method": "r²SCAN+U", "program": "dft", "energy_above_hull_meV_per_atom": 13, "magnetic_order": "antiferromagnetic"}, "notes_on_the_results": {"notes": ["Every transition is moved up by 0.53 eV, which makes the least direct gap 3.73 eV, as in HSE06. That is also its band gap, to within 0.02 eV. The calculated cell, of 64 atoms, is nearly 32 copies of a smaller one, whose bands it folds together, so the least direct gap here may be an indirect gap of that smaller cell.", "The transition across r²SCAN+U's least direct gap is forbidden or nearly so: its Kane energy 2|p|²/m is under 0.01 eV. The first transition at that point whose mean Kane energy is 1 eV or more lies 2.08 eV higher.", "Direct absorption that is under 1 per μm, but can still matter in a thick piece, begins at the least direct gap of 3.73 eV.", "Some polarisation reaches 1 per μm at 4.85 eV, and each has done so by 5.65 eV. But they don't all reach it at once until 5.84 eV. By axis, it is first reached at 4.85 eV across c and 5.64 eV along c.", "Up to 11 eV, the mean ε₂, smoothed by 0.1 eV, has a peak of 3.0 at 10.1 eV.", "The remaining notes are on the crystal's structure and ground state.", "The lowest calculated mixture of competing phases rests on the fitted energy of Fe, with which that metal's compounds are usually off by 0.1 eV for each of its atoms, and seldom by over 0.3. Alloys and other metal-rich compounds of Fe are left out in r²SCAN+U, and one of them might lower the mixture."]}, "run_times": {"this_property": ["HSE06 single point with band energies (64 atoms, 8 k-points, bands at 3 k-points, spin-polarised): 46 s on 32 vCPUs (AMD EPYC).", "r²SCAN+U single point with independent-particle optics (64 atoms, 5×5×5 k-mesh, 437 bands, k·p interpolation between the k-points, spin-polarised): 2.9 min on 16 vCPUs (AMD EPYC).", "r²SCAN+U single point with independent-particle optics (64 atoms, 5×5×5 k-mesh, 1 k-point for the optics, 109 empty bands, spin-polarised): 65 s on 16 vCPUs (AMD EPYC).", "Together these used 88 vCPU-minutes."]}}